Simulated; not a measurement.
{"formula": "CuInCl4", "space_group": "I-4", "property": "effective masses", "method": {"name": "r²SCAN+rVV10 without spin–orbit coupling or phonons, as the bare bands' conductivity masses, averaged over each edge's carriers at 300 K", "program": "Our DFT code and BoltzTraP2 26.3.1"}, "notes": ["A carrier's mass is the harmonic mean over directions.", "The distance to the next band is the least at one k-point, among the states within 0.1 eV of the edge.", "Spin–orbit coupling on its heavy atoms can change the masses markedly.", "Coordinates of k are in the reciprocal axes of the conventional cell.", "The remaining notes are on the crystal's structure and ground state.", "r²SCAN binds monovalent Cu in halides too weakly against divalent Cu and the metal, by 0.3 to 0.5 eV for each Cu atom in our tests against measurement. So it makes the real CuCl, CuBr and CuI unstable, and halides with less Cu too stable.", "r²SCAN+rVV10 puts Cu's and Ag's filled d levels too high, so such a compound's gap is typically 1 to 2 eV too narrow, and can close."], "caution": "Some of these results are doubtful; see the notes after them.", "values": {"electron_mass_mₑ": 0.49, "electron_masses_by_direction_mₑ": {"in the ab plane": 0.48, "along c": 0.52}, "electron_density_of_states_mass_mₑ": 0.48, "effective_density_of_conduction_states_at_300_K_per_cm3": 8.3e+18, "conduction_bottom_at": "Γ", "distance_to_the_next_conduction_band_eV": 2.82, "hole_mass_mₑ": 17, "hole_masses_by_direction_mₑ": {"in the ab plane": 13, "along c": 40}, "hole_density_of_states_mass_mₑ": 24, "effective_density_of_valence_states_at_300_K_per_cm3": 2.9e+21, "valence_top_at": "zone-boundary point k = (0.5, 0.5, 0.5)", "distance_to_the_next_valence_band_eV": 0.0}, "structure": {"cell": {"a": 5.277, "c": 10.815}, "sites": [["Cu", "2a", 0, 0, 0], ["In", "2c", 0, 0.5, 0.25], ["Cl", "8g", 0.2636, 0.2427, 0.1214]], "relaxed_in": "r²SCAN+rVV10", "starting_structure": "a calculated one, made by putting other elements into a structure from the Materials Project or the Crystallography Open Database and relaxing it with the learned potential PET-OMat"}, "ground_state": {"method": "r²SCAN+rVV10", "program": "our DFT code", "energy_above_hull_meV_per_atom": 75, "magnetic_order": "none"}, "repeats": [{"of": "a calculation of effective masses", "report": ["Carrier masses, on the structure that our DFT code relaxed, by BoltzTraP2 on VASP's bands in r²SCAN+rVV10 without spin–orbit coupling, whose gap is 1.45 eV. They are averaged over the carriers in all of a band edge's valleys at 300 K, with one relaxation time. Below, k is in the reciprocal axes of the conventional cell.", "Electrons, whose edge lies at Γ: 0.48 mₑ in the ab plane and 0.53 along c, with a harmonic mean of 0.50. Their density-of-states mass, with all bands and valleys, is 0.48 mₑ. At the edge's own wavevector, the next band lies 2.90 eV higher. Among the states within 0.1 eV of the edge, that vertical distance falls to about 2.82 eV.", "Holes, whose edge lies at the zone-boundary point k = (0.5, 0.5, 0.5): 12.9 mₑ in the ab plane and 41.0 along c, with a harmonic mean of 16.7. Their density-of-states mass, with all bands and valleys, is 23.7 mₑ. At the edge's own wavevector, the next band lies 0.04 eV lower. Among the states within 0.1 eV of the edge, that vertical distance falls to zero.", "Each run chooses its own uniform k-mesh, which here has 432 points, so part of any difference from another run may be the mesh's."], "run_times": {"this_calculation": ["BoltzTraP2, band interpolation and Boltzmann transport (6 atoms, 6 bands, 315 irreducible k-points): 11 s on 4 vCPUs (AMD EPYC)."]}}], "notes_on_the_results": {"notes": ["HSE06 puts the valence top at Γ, so the holes' masses may differ from these.", "The gap of these bands, 1.45 eV, is well under HSE06's with spin–orbit coupling, 2.83, so their edges may be other states than the real ones, or have other shapes."], "on_the_method": {"known_error": "We have no test on bands as narrow as its holes', whose masses depend strongly on the functional, and whose real carriers often hop as small polarons."}}, "run_times": {"this_property": ["Our DFT code, r²SCAN+rVV10 single point with band energies, 2 runs (6 atoms, 75 k-points): 17 s (bands at 75 k-points) and 19 s (bands at 67 k-points) on 4 vCPUs (Intel Xeon).", "Our DFT code, r²SCAN+rVV10 single point with band energies, 3 runs (6 atoms, 75 k-points): from 14 s (bands at 213 k-points) to 16 s (bands at 320 k-points) on 16 vCPUs (Intel Xeon), summing to 45 s.", "BoltzTraP2, band interpolation and Boltzmann transport (6 atoms, 6 bands, 315 irreducible k-points): 9 s on 4 vCPUs (AMD EPYC).", "Together these used 15 vCPU-minutes."]}}